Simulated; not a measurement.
{"formula": "Na2ThNpN4", "space_group": "P2/m", "property": "magnetic ground state among collinear orders", "method": {"name": "r²SCAN", "program": "dft", "known_error": "On compounds of Ce, Yb and the actinides in our tests, it told rightly whether a magnet has a net moment or is an antiferromagnet in 29 of 41, and gave moments to 30 of 43 that have no magnetic order."}, "notes": ["The moments are spins alone, and a site's is that within a sphere whose radius is about 0.4 of its atom's shortest bond.", "A label such as N1 counts that element's sites, in the structure's order.", "The values with spin–orbit coupling rest on a further run, with no atom moved and the spins started along c. All the others leave it out. A small change in an actinide's spin doesn't show that the coupling matters little.", "A partly filled 5f shell has several states in r²SCAN, and a calculation can end in one that is up to 0.1 eV per atom above the lowest, with another gap and another ranking of the magnetic orders.", "The moments on neptunium are the spins alone, without the orbital moment, which opposes the spin and is usually as large or larger. The real moments on neptunium, and their order, may be quite different, or they may vanish.", "r²SCAN puts the filled 5f levels of neptunium too high and the empty ones too low, so the real gap may be much wider than r²SCAN's.", "With spin–orbit coupling a gap in r²SCAN is usually too narrow, so it needn't be nearer the real one than the gap without."], "caution": "Some of these results are doubtful; see the notes after them.", "structure": {"cell": {"a": 5.996, "b": 3.593, "c": 6.169, "beta": 110.19}, "sites": [["Na", "1a", 0, 0, 0], ["Na", "1f", 0, 0.5, 0.5], ["Th", "1e", 0.5, 0.5, 0], ["Np", "1g", 0.5, 0, 0.5], ["N", "2m", 0.3185, 0, 0.7335], ["N", "2n", 0.3108, 0.5, 0.288]], "relaxed_in": "r²SCAN", "starting_structure": "a calculated one from the Alexandria database"}, "values": {"magnetic_order": "antiferromagnetic", "kind_of_order_is_decided_in_this_method": true, "net_moment_μB_per_formula_unit": 0.0, "site_moments_μB": {"Np": [1.12, -1.12], "N1": [0.05, -0.05]}, "with_spin_orbit": {"sizes_of_spin_moments_μB": {"Np": 1.02}}, "without_it_on_the_same_k_points": {"sizes_of_spin_moments_μB": {"Np": 1.12}}, "list_of_orders": [{"order": "the ground state's order (spins opposed in all of the Np–Np pairs at 3.59 Å, none at 6.00 Å and none at 6.17 Å)", "energy_meV_per_magnetic_atom": -6.5}, {"order": "spins opposed in all of the Np–Np pairs at 3.59 Å, all at 6.00 Å and none at 6.17 Å", "energy_meV_per_magnetic_atom": -6.3}, {"order": "spins opposed in all of the Np–Np pairs at 3.59 Å, none at 6.00 Å and all at 6.17 Å", "energy_meV_per_magnetic_atom": -3.6}, {"order": "spins opposed in all of the Np–Np pairs at 3.59 Å, all at 6.00 Å and all at 6.17 Å", "energy_meV_per_magnetic_atom": -3.2}, {"order": "parallel spins", "energy_meV_per_magnetic_atom": 0}]}, "ground_state": {"method": "r²SCAN", "program": "dft", "energy_above_hull_meV_per_atom": 15}, "notes_on_the_results": {"notes": ["By their coarse meshes of k-points, the list's energies can be several meV off.", "Spins are opposed in all of the Np–Np pairs at 3.59 Å. The spins form alternating (010) layers, 3.6 Å apart.", "This is the lowest state found from ten collinear starts. The list's distances and energies, per Np, are from rougher runs with fewer k-points, on the structure relaxed from parallel spins. With the full k-points, and relaxed only where that promised a gain, this state lies 6.5 meV per Np below parallel spins. Relaxing this order promised next to no gain, so its structure is the one to which the parallel start relaxed. The list leaves out further states, from −3.0 up."]}}